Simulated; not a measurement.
{"formula": "Sr2ZnGe2O7", "space_group": "P-42_1m", "property": "refractive index and optical absorption", "method": {"name": "r²SCAN by independent particles, moved to HSE06's gap, without excitons, local fields, phonons or spin–orbit coupling", "program": "dft", "known_error": "In our tests on 54 crystals with direct gaps over 1.2 eV, it missed the refractive index measured below the gap by 3% on average, while Abbe numbers were about a quarter too high, and absorption near the edge was often only half the measured."}, "notes": ["The remaining notes are on the crystal's structure and ground state.", "The gap in r²SCAN is typically 20 to 30% too narrow, by our tests."], "values": {"refractive_index_at_long_wavelengths": 1.72, "electronic_permittivity": 2.95, "refractive_index_at_589_nm": 1.74, "refractive_index_at_589_nm_by_polarisation": {"across c": 1.73, "along c": 1.77}, "birefringence_at_long_wavelengths": 0.039, "birefringence_at_589_nm": 0.04, "abbe_number": 48, "onset_of_direct_absorption_at_1_per_μm_eV": 5.06, "onset_above_band_gap_eV": 0.02, "onset_of_direct_absorption_at_10_per_μm_eV": 5.96, "direct_absorption_at_589_nm_per_μm": 0, "efficiency_of_an_ideal_solar_cell_0.5_μm_thick_by_direct_absorption_percent": 0.0}, "structure": {"cell": {"a": 8.153, "c": 5.33}, "sites": [["Sr", "4e", 0.1651, 0.6651, 0.4932], ["Zn", "2a", 0, 0, 0], ["Ge", "4e", 0.3569, 0.8569, 0.0474], ["O", "2c", 0, 0.5, 0.8198], ["O", "4e", 0.3616, 0.8616, 0.7245], ["O", "8f", 0.082, 0.1787, 0.7932]], "relaxed_in": "r²SCAN", "starting_structure": "a measured one from the Crystallography Open Database"}, "ground_state": {"method": "r²SCAN", "program": "dft", "energy_above_hull_meV_per_atom": 0, "magnetic_order": "none"}, "notes_on_the_results": {"notes": ["Every transition is moved up by 1.23 eV, which makes the least direct gap 5.03 eV, as in HSE06. That is also its band gap.", "The transition across r²SCAN's least direct gap, at Γ, is allowed: its Kane energy 2|p|²/m is 2.9 eV, as a mean over polarisations (4.4 across c and 0.00 along c). That is summed over the 2 transitions within about 0.03 eV of the lowest. Another strong transition lies only 0.15 eV higher, and isn't counted.", "Some polarisation reaches 1 per μm at 5.04 eV, and at 5.18 eV all of them do, a spread of 0.14 eV. By axis, it is first reached at 5.04 eV across c and 5.18 eV along c.", "Up to 12 eV, the mean ε₂, smoothed, has peaks of 2.3 at 8.4 eV, 2.8 at 9.3 eV and 3.3 at 11.4 eV.", "The onsets share the error of HSE06's gap. In our tests on crystals other than halides to which it gave 4 to 6 eV, HSE06 missed 14 measured band gaps by 0.4 eV on average, nearly always too narrow, and 28 edges of absorption by as much, either way."]}, "run_times": {"this_property": ["HSE06 single point (24 atoms, 16 k-points): 34 s on 16 vCPUs (AMD EPYC).", "r²SCAN single point with independent-particle optics, 2 runs (24 atoms, 48 k-points): 21 s (1 k-point for the optics, 63 empty bands) and 4.8 min (95 empty bands) on 4 vCPUs (AMD EPYC).", "Together these used 30 vCPU-minutes."]}}